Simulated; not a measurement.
{"property": "how strain changes a hop's barrier", "host": "rutile SnO2", "formula": "SnO2", "defect": "Ti on a site of Sn paired with a vacancy of Sn", "symbol": "Ti_Sn–v_Sn", "method": "Plane-wave PAW DFT, in a supercell of 120 sites with one k-point away from Γ, Gaussian smearing of 0.01 eV and no symmetry, at 0 K and without vibrations, dispersion or spin–orbit coupling. The starts are the lowest form and the highest saddle of the lowest path for long-range travel that a search with elastic bands had found in r²SCAN, without strain and with an older build. That path keeps the vacancy within 4.7 Å of the guest. r²SCAN relaxed the atoms to 0.005 eV/Å without strain, and to 0.01 at each strain of the series. The saddle, to twice those forces, came from a minimum-mode search that tested its curvature and order once but not its ends, and was mostly followed by relaxations across that mode and our own Newton steps along it. HSE06 and PBEsol each moved the atoms again, without strain. Each method has its own lattice and elastic constants, and its cutoff's middle is 570 eV in r²SCAN, 510 eV in HSE06 and 510 eV in PBEsol. Each relaxed cell was searched for lower electronic states. A strained one starts from the unstrained structure and magnetic order, so another form may come lower under strain. Dipoles come from the stress less the perfect supercell's, averaged over the defect's own symmetry. Charged formation energies have Kumagai and Oba's correction, with r²SCAN's static permittivity and its slope in the strain. Their dipoles take the band edge's own slope, in place of the program's estimated offset. A barrier is a plain difference of energies.", "known_error": "This kind missed its check against measurements. The main methods missed five measured migration volumes, all small, by 93% of their mean size on average. Only one was in a host with a gap, germanium, where r²SCAN has the right sign but over twice the size. No saddle's anisotropy was checked. A migration volume can depend on the supercell's size, mostly in oxides and Ge. In r²SCAN a larger supercell changed 13 of 77 migration volumes by over 10% and 0.5 Å³, with a median of 19% among those. Ten of them were among the 32 in oxides, and two among the five in Ge.", "definitions": "Strain and stress are positive in tension. The conventional cell's a lies along x and its b in the plane of x and y, and tensors are listed as xx, yy, zz, yz, xz and xy. The elastic dipole is minus the formation energy's slope in the strain, with the atoms' chemical potentials fixed. The relaxation volume is that energy's slope in the pressure, where 1 Å³ is 6.24 meV/GPa. It's the crystal's change of volume at a fixed number of sites. An atom's listed neighbours are only its nearest, and may leave out bonds that are over about a tenth longer. So these volumes and the series leave out the new site that a vacancy's atom may take elsewhere, which its formation volume and enthalpy would include. A charged defect's values depend on where its electrons go, and have the Fermi level tied to the valence band's top unless they name the conduction band. Where a strain splits either edge, dipoles and slopes take its mean. The barrier is the saddle's energy over the lowest form's, which needn't lie beside it, and leaves out the defect's formation. The migration dipole is the saddle's less the mean over the lowest form's orientations, and a positive migration volume means that pressure raises the barrier. Under biaxial strain the crystal is a film on the named plane with a free face, and under uniaxial stress a bar along the named direction with free sides, both by linear elasticity. Slopes are for the printed orientation under each equivalent plane or direction. The series takes at each sign the one that lowers the energy most, as if the defect could turn, and does so for the form and the saddle separately, so it gives the easiest copy of this hop, which needn't be enough for long-range travel. The barrier's slopes hold only while a strain splits the lowest form's orientations by less than kT.", "notes": ["This charge needn't be the stable one at a given Fermi level.", "Without strain, one such path runs only along one line, or any equivalent one, and the search found none as low that spreads further.", "In r²SCAN the correction for the charge's images gives +4 Å³ of the relaxation volume of the lowest form, which is less sure for that.", "In r²SCAN the correction for the charge's images gives +4 Å³ of the relaxation volume of the saddle, which is less sure for that."], "host_crystal": {"space_group": "P4_2/mnm", "a_b_c_Å": {"r²SCAN": [4.76, 4.76, 3.201], "HSE06": [4.755, 4.755, 3.188], "PBEsol": [4.769, 4.769, 3.212]}, "volume_per_atom_Å3": {"r²SCAN": 12.08, "HSE06": 12.01, "PBEsol": 12.18}, "bulk_modulus_GPa": {"r²SCAN": 203, "HSE06": 206, "PBEsol": 187}, "elastic_constants_in_r²SCAN_GPa": {"C11": 255, "C12": 174, "C13": 152, "C33": 437, "C44": 100, "C66": 205}, "band_gap_eV": {"r²SCAN": 1.78, "HSE06": 2.94, "PBEsol": 0.92}, "gap_under_pressure_meV_per_GPa": {"r²SCAN": 53.5, "HSE06": 55.0, "PBEsol": 53.6}}, "lowest_form": {"charge": -4, "net_spin_μB": 0, "structure_in_r²SCAN": {"point_group_within_0.1_Å": "mm2", "in_words": "One Ti has 2 O at 1.77 Å and 4 O at 2.05 to 2.18 Å, and lies 0.17 Å from a site of Sn, which in the perfect crystal has 6 neighbours at a mean 2.06 Å. A site of Sn, which in the perfect crystal has 6 neighbours at a mean 2.06 Å, is empty, with 6 O at 2.10 to 2.34 Å from its middle. The host's other largest moves are O by 0.30 Å and O by 0.30 Å.", "nearest_atoms_Å": ["Ti 0.00 0.00 -1.51", "O -0.96 0.97 -0.38", "O 0.96 -0.97 -0.38", "O -1.45 -1.43 -1.70", "O 1.45 1.43 -1.70", "O 1.49 1.48 1.50", "O -1.49 -1.48 1.50", "O 0.91 -0.92 -3.27", "O -0.91 0.92 -3.27", "O 0.97 -0.99 3.25", "O -0.97 0.99 3.25"]}, "Bader_charges_and_volumes_in_r²SCAN": "Ti +2.32 e and 7.2 Å³; the perfect host's O -1.31 e and 13.2 Å³; the perfect host's Sn +2.63 e and 9.9 Å³", "elastic_dipole_eV": {"r²SCAN": [9.5, 9.5, 6.3, 0.0, 0.0, 0.4], "HSE06": [10.2, 10.2, 7.5, 0.0, 0.0, 0.9], "PBEsol": [8.1, 8.1, 5.1, 0.0, 0.0, 0.8]}, "relaxation_volume_Å3": {"r²SCAN": 7.1, "HSE06": 7.6, "PBEsol": 6.5}, "relaxation_volume_with_the_Fermi_level_at_the_conduction_band_Å3": {"r²SCAN": -27.2, "HSE06": -27.7, "PBEsol": -27.8}}, "saddle": {"charge": -4, "net_spin_μB": 0, "structure_in_r²SCAN": {"point_group_within_0.1_Å": "1", "in_words": "One Ti has 2 O at 1.76 to 1.83 Å and 4 O at 1.99 to 2.14 Å, and lies 0.22 Å from a site of Sn, which in the perfect crystal has 6 neighbours at a mean 2.06 Å. One O has 1 Ti at 1.83 Å and 1 Sn at 1.84 Å, and lies 0.72 Å from a site of O, which in the perfect crystal has 3 neighbours at a mean 2.06 Å. One Sn lies between the sites, with 2 O at 1.84 to 1.94 Å and 1 O at 2.11 Å. A site of Sn, which in the perfect crystal has 6 neighbours at a mean 2.06 Å, is empty, with 4 O at 2.03 to 2.16 Å and 2 O at 2.44 Å from its middle. A site of Sn, which in the perfect crystal has 6 neighbours at a mean 2.06 Å, is empty, with 6 O at 1.92 to 2.32 Å from its middle. The host's other largest moves are O by 0.40 Å and O by 0.39 Å.", "nearest_atoms_Å": ["O 0.44 0.23 -0.54", "Sn -0.94 0.34 0.68", "Ti 1.07 -1.07 -1.66", "O 1.88 -2.00 -0.41", "O -2.25 0.38 -1.44", "O -2.55 0.49 1.74", "O 1.83 -1.90 -3.30", "O -0.76 -2.10 1.42", "O -0.53 2.19 1.59", "O -0.54 -2.33 -1.68", "O 2.54 0.38 -1.75", "O -2.94 2.91 0.00", "O 2.38 0.55 1.54", "O 1.80 -1.95 3.22", "O 0.07 -0.07 -3.26", "O -0.20 0.03 3.14", "O -0.55 2.54 -1.70"]}, "Bader_charges_and_volumes_in_r²SCAN": "Ti +2.35 e and 6.9 Å³; O -1.13 e and 12.8 Å³; Sn +2.46 e and 12.4 Å³", "elastic_dipole_eV": {"r²SCAN": [16.4, 4.8, 3.0, 5.2, -11.1, -3.9], "HSE06": [18.0, 8.4, 5.2, 5.8, -11.2, -3.6], "PBEsol": [14.0, 3.0, 1.2, 4.4, -10.1, -3.9]}, "relaxation_volume_Å3": {"r²SCAN": 7.3, "HSE06": 9.2, "PBEsol": 6.3}, "relaxation_volume_with_the_Fermi_level_at_the_conduction_band_Å3": {"r²SCAN": -27.0, "HSE06": -26.0, "PBEsol": -28.1}}, "hop": {"largest_moves_between_its_ends": "Sn by (2.3, -2.3, 1.6) Å", "barrier_eV": {"r²SCAN": 3.33, "HSE06": 3.37, "PBEsol": 3.03}, "migration_dipole_eV": {"r²SCAN": [7.1, -4.6, -3.2, 5.2, -11.1, -3.9], "HSE06": [7.9, -1.6, -2.1, 5.8, -11.2, -3.6], "PBEsol": [6.0, -5.0, -3.7, 4.4, -10.1, -3.9]}, "migration_volume_Å3": {"r²SCAN": 0.4, "HSE06": 1.7, "PBEsol": -0.2}, "slopes_of_the_barrier": {"meV_per_%_of_biaxial_strain": {"(0 0 1)": {"r²SCAN": -47, "HSE06": -77, "PBEsol": -37}}, "meV_per_%_of_strain_under_uniaxial_stress": {"[1 0 0]": {"r²SCAN": -102, "HSE06": -91, "PBEsol": -95}, "[0 1 0]": {"r²SCAN": 84, "HSE06": 59, "PBEsol": 81}}}, "classical_rates_with_an_assumed_prefactor_of_1e13_per_s": {"at_400_°C": {"log10_of_hops_per_s": {"r²SCAN": -11.9, "HSE06": -12.2, "PBEsol": -9.7}, "factor_at_1_GPa_of_pressure": {"r²SCAN": 0.96, "HSE06": 0.83, "PBEsol": 1.0}, "range_of_the_methods_in_decades": 2.5}}}, "agreement_of_the_methods": "Each of the defect's volumes and slopes has 3 methods. Of the 8 that aren't close to zero, they differ on the sign of 1 (the migration volume), and their range is a median 22% of the largest size.", "series_in_r²SCAN": {"hydrostatic_pressure": {"volume_change_%": [-1.5, 0.0, 1.5], "pressure_GPa": [3.18, 0.0, -2.92], "lowest_form": {"mean_distance_from_Ti_to_its_2_nearest_O_Å": [1.77, 1.772, 1.775], "mean_distance_from_an_empty_site_of_Sn_to_its_neighbours_Å": [2.19, 2.22, 2.25]}, "saddle": {"mean_distance_from_Ti_to_its_2_nearest_O_Å": [1.795, 1.795, 1.794], "mean_distance_from_an_empty_site_of_Sn_to_its_neighbours_less_any_that_has_left_its_site_Å": [2.156, 2.178, 2.202]}, "barrier_eV": [3.319, 3.326, 3.305]}, "biaxial_strain_on_(0 0 1)": {"strain_%": [-2.0, -1.0, 0.0, 1.0, 2.0], "stress_GPa": [-6.9, -3.34, 0.0, 3.11, 6.0], "volume_change_per_unit_strain": 1.31, "lowest_form": {"mean_distance_from_Ti_to_its_2_nearest_O_Å": [1.771, 1.771, 1.772, 1.773, 1.774], "mean_distance_from_an_empty_site_of_Sn_to_its_neighbours_Å": [2.178, 2.2, 2.22, 2.239, 2.258]}, "saddle": {"mean_distance_from_Ti_to_its_2_nearest_O_Å": [1.802, 1.798, 1.795, 1.791, 1.785], "mean_distance_from_an_empty_site_of_Sn_to_its_neighbours_less_any_that_has_left_its_site_Å": [2.152, 2.165, 2.178, 2.192, 2.206]}, "barrier_eV": [3.321, 3.348, 3.326, 3.255, 3.139]}, "uniaxial_stress_along_[1 0 0]_unless_another_is_named": {"strain_%": [-1.0, 0.0, 1.0], "stress_GPa": [-1.27, 0.0, 1.29], "volume_change_per_unit_strain": 0.26, "lowest_form": {"mean_distance_from_Ti_to_its_2_nearest_O_Å": [1.772, 1.772, 1.772], "mean_distance_from_an_empty_site_of_Sn_to_its_neighbours_Å": [2.216, 2.22, 2.225]}, "saddle": {"direction": ["[0 1 0]", null, "[1 0 0]"], "mean_distance_from_Ti_to_its_2_nearest_O_Å": [1.794, 1.795, 1.793], "mean_distance_from_an_empty_site_of_Sn_to_its_neighbours_less_any_that_has_left_its_site_Å": [2.176, 2.178, 2.181]}, "barrier_eV": [3.234, 3.326, 3.222]}}, "run_times": ["r²SCAN relaxation and search for lower states of the perfect supercell, in the DFT code (120 atoms): 69 s on 8 vCPUs (AMD EPYC).", "r²SCAN relaxation and search for lower states, in the DFT code (119 atoms): 112 s on 8 vCPUs (AMD EPYC).", "r²SCAN relaxations and searches for lower states under strain of the perfect supercell, in the DFT code, 4 runs (120 atoms): 148 to 257 s each on 8 vCPUs (AMD EPYC, Intel Xeon).", "r²SCAN relaxations and searches for lower states under strain, in the DFT code (119 atoms): 2,219 s on 8 vCPUs (Intel Xeon).", "r²SCAN saddle search and search for lower states, in the DFT code (119 atoms): 389 s on 8 vCPUs (AMD EPYC).", "r²SCAN saddle searches and searches for lower states under strain, in the DFT code (119 atoms): 2,641 s on 8 vCPUs (Intel Xeon).", "HSE06 relaxation and search for lower states of the perfect supercell, in the DFT code (120 atoms): 27 s on one H200.", "HSE06 relaxation and search for lower states, in the DFT code (119 atoms): 1,789 s on 8 vCPUs (Intel Xeon).", "HSE06 saddle search and search for lower states, in the DFT code (119 atoms): 2,707 s on 8 vCPUs (Intel Xeon).", "PBEsol relaxation and search for lower states of the perfect supercell, in the DFT code (120 atoms): 44 s on 8 vCPUs (AMD EPYC).", "PBEsol relaxation and search for lower states, in the DFT code (119 atoms): 149 s on 8 vCPUs (Intel Xeon).", "PBEsol saddle search and search for lower states, in the DFT code (119 atoms): 211 s on 8 vCPUs (Intel Xeon)."]}